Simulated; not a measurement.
{"formula": "GdBiCu2O2S2", "space_group": "P4mm", "property": "orbital make-up of the electronic states", "method": {"name": "r²SCAN, with Löwdin's projections of the states", "program": "our DFT code", "known_error": "In our tests on 61 crystals, our DFT code and VASP agreed within 0.05 eV on a centre and 1 point on a share nine times in ten, but another choice of orbitals often changes a share by 10 to 60% of itself, and typically moves a centre by 0.1 eV, or by 0.3 for an early metal's d and 0.7 for a metal's p."}, "notes": ["Our DFT code projects the states on free atoms' orbitals, made orthogonal by Löwdin's method, and our own script averages over energy, so counts and shares are approximate.", "A shell's centre is the mean energy of the middle 80% of its filled states, over all its element's atoms, and its marks are the means around their 10% and 90% points. Its count includes its share of the bonds, so a formally empty shell has one too.", "What a shell has below the lowest energy that is counted, as in the 2s bands of N, O and F, is left out, so its count can be short.", "r²SCAN puts Gd's filled 4f states about 3 eV too high, and its empty ones too low.", "Energies are from the valence-band top, and states are counted down to −12 eV, or −17 for Bi 6s. A shell may have gaps between its marks, so its centre is a mean and needn't be a level. Weight in a distant band can pull a mark far out, and the centre too.", "The shares of the highest filled and the lowest empty state are means over any states that are degenerate with them. Those within 0.3 eV can differ, since a flatter band nearby can outweigh that state.", "The rest of the states lies in shells that aren't named, such as most elements' outer s, or in no orbital, as between the atoms. Most metals' empty p shells aren't projected on, so their neighbours' counts and shares take in part of that weight.", "The d shell of Gd is wide enough to take in part of the neighbours' states, so its weight in the filled states can be too high.", "These states are calculated without spin–orbit coupling, which would split Bi 6p and Gd 4f.", "The remaining notes are on the crystal's structure and ground state.", "r²SCAN binds monovalent Cu in oxides too weakly against divalent Cu and the metal, by about 0.1 eV for each Cu atom in our test against measurement. So it makes Cu₂O unstable against CuO and Cu, though the real one is stable.", "With spin–orbit coupling a gap in r²SCAN is usually too narrow, so it needn't be nearer the real one than the gap without.", "r²SCAN can choose the wrong magnetic order, or give one to a crystal that really has none."], "structure": {"cell": {"a": 3.844, "c": 8.521}, "sites": [["Gd", "1a", 0, 0, 0], ["Bi", "1b", 0.5, 0.5, 0.2894], ["Cu", "2c", 0.5, 0, 0.6583], ["O", "2c", 0.5, 0, 0.1475], ["S", "1a", 0, 0, 0.4978], ["S", "1b", 0.5, 0.5, 0.8322]], "relaxed_in": "r²SCAN", "starting_structure": "a calculated one from the Open Quantum Materials Database"}, "values": {"filled_shells": {"Gd 5d": {"electrons_per_atom": 1.3, "centre_eV": -4.33, "lower_mark_eV": -6.3, "upper_mark_eV": -1.4}, "Gd 4f": {"electrons_per_atom": 7.1, "centre_eV": -4.73, "lower_mark_eV": -5.0, "upper_mark_eV": -4.2}, "Bi 6s": {"electrons_per_atom": 1.8, "centre_eV": -9.78, "lower_mark_eV": -11.6, "upper_mark_eV": -2.9}, "Bi 6p": {"electrons_per_atom": 1.4, "centre_eV": -5.13, "lower_mark_eV": -6.5, "upper_mark_eV": -2.1}, "Cu 3d": {"electrons_per_atom": 9.8, "centre_eV": -2.0, "lower_mark_eV": -3.9, "upper_mark_eV": -0.7}, "O 2p": {"electrons_per_atom": 4.9, "centre_eV": -4.23, "lower_mark_eV": -6.6, "upper_mark_eV": -2.8}, "S 3p": {"electrons_per_atom": 4.9, "centre_eV": -3.76, "lower_mark_eV": -5.9, "upper_mark_eV": -0.5}}, "shares_within_0.3_eV_of_the_valence_band_top_percent": {"Cu 3d": 48, "S 3p": 43, "O 2p": 2, "Gd 5d": 2, "Bi 6p": 2, "Bi 6s": 1, "the rest": 2}, "shares_within_0.3_eV_of_the_conduction_band_bottom_percent": {"Bi 6p": 54, "S 3p": 7, "Cu 3d": 4, "Bi 6s": 3, "O 2p": 2, "Gd 5d": 1, "the rest": 28}, "shares_of_the_highest_filled_state_percent": {"S 3p": 47, "Cu 3d": 46, "Bi 6p": 2, "O 2p": 2, "Gd 5d": 1, "the rest": 1}, "shares_of_the_lowest_empty_state_percent": {"Bi 6p": 55, "Cu 3d": 6, "S 3p": 5, "Bi 6s": 3, "the rest": 30}}, "ground_state": {"method": "r²SCAN", "program": "our DFT code", "energy_above_hull_meV_per_atom": 4, "magnetic_order": "antiferromagnetic"}, "notes_on_the_results": {"notes": ["The remaining notes are on the crystal's structure and ground state.", "At its size, the gap in r²SCAN is typically 20 to 40% too narrow, by our tests, and can be under half the real one."]}, "run_times": {"this_property": ["Our DFT code, r²SCAN single point with density of states (16 atoms, 75 k-points, 700-point k-mesh for the density of states, spin-polarised): 89 s on 16 vCPUs (Intel Xeon)."]}}